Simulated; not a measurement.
{"formula": "Sr2YTaO6", "space_group": "I4/m", "property": "surface energy and band edges", "of": {"face": "(0 0 1)", "terminations": ["O, with 2 Sr at 0.11 Å beneath it as cut", "YTaO4, with O at 1.99 Å beneath it as cut"]}, "method": {"name": "r²SCAN on a slab, with HSE06 for the band edges that are marked so", "program": "dft", "known_error": "In our tests on ten faces, ionisation energies were on average 0.4 eV off in HSE06 and 0.8 in r²SCAN, and up to 1.1 and 1.7 too low (MgO), and seven faces' affinities 0.3 and 0.4 eV off on average, and up to 0.9 and 1.2; the surface energy is untested."}, "notes": ["The band edges are the crystal's own, and leave out the face's states in the gap, which either side may hold.", "The cut breaks 11.9 Sr–O (2.61 Å), 3.0 Ta–O (1.99 Å) and 3.0 Y–O (2.21 Å) bonds per nm², besides 11.9 Sr–O (3.32 Å) contacts, for the two new faces together.", "The slab's two sides differ, so its energy and stress are their means, and any pair of numbers is in the order of the terminations.", "The slab is bare and stoichiometric. A learned potential (PET-OMat) chose its cut and starting positions, from which r²SCAN relaxed it, with its middle held. A reconstruction may have been missed.", "The values leave out spin–orbit coupling.", "The remaining notes are on the crystal's structure and ground state.", "A real form can lie above another if it is made at high pressure or temperature. DFT can also misrank two forms, as r²SCAN puts rutile above anatase, and hcp Co above bcc.", "In a wide-gap oxide of Ti, V, Nb, Ta, Mo or W, the gap in r²SCAN is typically 0 to 15% below the measured edge of absorption, by our tests."], "caution": "Some of these results are doubtful; see the notes after them.", "structure": {"cell": {"a": 5.795, "c": 8.411}, "sites": [["Sr", "4d", 0, 0.5, 0.25], ["Y", "2a", 0, 0, 0], ["Ta", "2b", 0, 0, 0.5], ["O", "4e", 0, 0, 0.2633], ["O", "8h", 0.2029, 0.3278, 0]], "relaxed_in": "r²SCAN", "starting_structure": "a calculated one from the Materials Project", "slab": {"atoms": 50, "thickness_A": 21.0, "surface_cell": {"a": 5.8, "b": 5.8, "gamma": 90.0}}}, "values": {"mean_surface_energy_J_per_m2": 1.23, "ionisation_energy_eV": [4.64, 5.39], "electron_affinity_eV": [0.19, 0.94], "ionisation_energy_hse06_eV": [5.29, 6.0], "electron_affinity_hse06_eV": [-0.18, 0.54], "filled_surface_states_above_valence_top_eV": 0.7, "empty_surface_states_below_conduction_bottom_eV": 0.55, "mean_tensile_surface_stress_averaged_over_directions_N_per_m": 0.9, "outer_atoms_move_out_from_slab_middle_A": [{"O": 0.0}, {"Y": 0.04, "Ta": -0.24, "O": -0.1}]}, "ground_state": {"method": "r²SCAN", "program": "dft", "energy_above_hull_meV_per_atom": 16, "magnetic_order": "none"}, "notes_on_the_results": {"notes": ["The lowest of the face's empty states lies only 0.74 eV under the lower of the two vacuum levels. If it's on that side, it may reach well outside the face.", "The remaining notes are on the crystal's structure and ground state.", "The crystal lies 16 meV per atom above another structure of this formula, a measured one (COD 2100266) in space group P2_1/c."]}, "run_times": {"this_property": ["The learned potential PET-OMat, first guess at the structure, which DFT may not use (10 atoms): 8 s on 4 vCPUs (Intel Xeon).", "The learned potential PET-OMat, screening and relaxations of candidate slabs, 3 runs (at most 128 atoms): from 2.8 min (1 face) to 12 min (12 faces) on 16 vCPUs, summing to 18 min.", "r²SCAN single point, 5 runs (cell with vacuum): from 15 s (50 atoms, 16 k-points) to 30 s (60 atoms, 8 k-points) on 16 vCPUs (AMD EPYC), summing to 1.8 min.", "r²SCAN single point, 3 runs: from 18 s (20 atoms, 48 k-points) to 29 s (30 atoms, 9 k-points, cell with vacuum) on 4 vCPUs (AMD EPYC), summing to 68 s.", "r²SCAN single point, 4 runs: from 6 s (10 atoms, 96 k-points) to 28 s (30 atoms, 16 k-points, cell with vacuum) on 4 vCPUs (Intel Xeon), summing to 77 s.", "r²SCAN relaxation in a fixed cell, 2 runs (30 atoms, 9 k-points, cell with vacuum): 20 s (6 steps) and 46 s (7 steps) on 4 vCPUs (AMD EPYC).", "r²SCAN relaxation in a fixed cell, 3 runs (cell with vacuum): from 22 s (50 atoms, 9 k-points, 9 steps) to 34 s (60 atoms, 6 k-points, 7 steps) on 16 vCPUs (AMD EPYC), summing to 84 s.", "r²SCAN single point with band energies, 2 runs (50 atoms, 16 k-points, cell with vacuum): 42 s (bands at 20 k-points) and 51 s (bands at 24 k-points) on 16 vCPUs (AMD EPYC).", "r²SCAN single point with band energies (10 atoms, 4×4×4 k-mesh, bands at 1 k-point): 7 s on 4 vCPUs (AMD EPYC).", "HSE06 single point with band energies (10 atoms, 4×4×4 k-mesh, bands at 3 k-points): 14 s on 16 vCPUs (Intel Xeon).", "HSE06 single point, 2 runs (30 atoms, 9 k-points, cell with vacuum): 27 to 48 s each on 16 vCPUs (AMD EPYC).", "Together these used 6.7 vCPU-hours.", "These runs were for 3 cuts of its faces together."]}}